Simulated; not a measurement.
{"formula": "Cs2CoF6", "space_group": "Fm-3m", "property": "lattice thermal conductivity", "of": {"temperature_K": 300}, "method": {"name": "the phonons' Boltzmann equation with three-phonon, four-phonon and isotope scattering but none by spins, and wave-like tunnelling between branches, on forces from r²SCAN+U", "program": "The DFT code, phono3py 4.13 and FourPhonon 1.3, with our own scripts for the force constants", "known_error": "In our tests near 300 K, some in PBEsol, crystals that were too anharmonic for this method or had imaginary modes came out at 0.3 to 4 times the measured value."}, "notes": ["Those differ slightly, which adds to the error of any difference between the runs, and can by itself fail a check.", "Wavevectors q are in the reciprocal axes of the conventional cell.", "The remaining notes are on the crystal's structure and ground state.", "In our tests on five chlorides and bromides, the gap in r²SCAN with a U was up to 1.5 eV too narrow. We have tested no fluoride, whose gap may be several eV too narrow.", "r²SCAN+U can choose the wrong magnetic order, or give one to a crystal that really has none."], "caution": "Some of these results are doubtful; see the notes after them.", "values": {"conductivity_W_per_m_K": null}, "structure": {"cell": {"a": 8.906}, "sites": [["Cs", "8c", 0.25, 0.25, 0.25], ["Co", "4a", 0, 0, 0], ["F", "24e", 0.2012, 0, 0]], "relaxed_in": "r²SCAN+U (U = 2.3 eV on Co)", "starting_structure": "a measured one from the Crystallography Open Database"}, "ground_state": {"method": "r²SCAN+U", "program": "dft", "energy_above_hull_meV_per_atom": 0, "magnetic_order": "ferromagnetic", "kind_of_order_is_decided_in_this_method": false}, "notes_on_the_results": {"notes": ["The conductivity isn't settled, since at 300 K the calculated widths of its phonons are on average 8.9% of their frequencies, and we trust this perturbation theory only up to 8%. Without four-phonon scattering, whose calculated rates are unsure once they are so high, the mean width would be 2.5%. The fitted force constants give no imaginary phonon.", "The solution itself came to 1.22 W/(m K), as a mean over directions. That and the figures below may be far off, and count as no values. In our tests, crystals that were too anharmonic mostly came out at 0.4 to 0.9 times their measured conductivities, but CuI at 4 times. The force constants were fitted to the forces in 56 randomly displaced supercells, with Born charges found by perturbation theory with PBEsol+U, on the crystal as relaxed in that, with a U of 3.32 eV on Co.", "The forces are those of the ferromagnetic state that was calculated, at 0 K. Its spins or orbitals then have less symmetry than the crystal, so the fit averages the force constants over their domains, and misses the harmonic forces by 7.4%. Heat that the spins carry is left out, and so is their scattering of phonons. That scattering would lower the lattice's part, above all where the spins are disordered. In our test at 300 K, MnF₂, MnO and MnTe, and NiO and Fe₂O₃ with a U, came out at 0.7 to 1.4 times their measured conductivities, but Cr₂O₃ at 3.4 times.", "The heat capacity is 1.79 MJ/(m³ K). In displacements as large as classical thermal motion's, the cubic forces are 20% of the harmonic ones. The strongest bonds set that figure, which says little of a loosely held atom. Over all the modes, most of which carry little heat, the phonons' widths are on average 8.9% of their frequencies, and would be 2.5% without four-phonon scattering. Four-phonon collisions make 14% of the scattering of those that carry the heat.", "Half of the heat is carried by phonons below 32 cm⁻¹, and nine tenths below 67, in a spectrum that reaches 650 and whose widest gap runs from 122 to 240. Half is carried by free paths of over 12 nm, in modes that hold 2.1% of the heat capacity. Half is carried by phonons that are faster than 1.4 km/s, and half by those that live longer than 6.1 ps. These medians follow whichever modes still carry the heat, so more scattering can raise them.", "By frequency, in steps of 10 cm⁻¹ from zero, the shares of the heat are 5, 23, 21, 11, 14, 9, 9 and 5%, with 4% above 80. By branch, counted from the lowest at each wavevector, the first 6 carry 24, 24, 32, 2, 8 and 7%, and the other 21 together 4%.", "These are the 8 modes with the largest shares of the heat on this mesh of 1,331 wavevectors, each with its number of equivalent wavevectors, its frequency, speed and lifetime, and their joint share: branch 3 at q = (1/11, 1/11, 1/11), ×8, 15 cm⁻¹, 2.6 km/s, 38 ps, 5.9%; branch 3 at q = (2/11, 0, 0), ×6, 17 cm⁻¹, 2.5 km/s, 55 ps, 5.7%; branch 3 at q = (2/11, 2/11, 0), ×12, 25 cm⁻¹, 2.5 km/s, 16 ps, 2.8%; branch 3 at q = (5/11, 3/11, 1/11), ×48, 50 cm⁻¹, 2.1 km/s, 6.5 ps, 2.5%; branch 3 at q = (3/11, 1/11, 1/11), ×24, 29 cm⁻¹, 2.5 km/s, 7.9 ps, 2.4%; branch 1 at q = (3/11, 3/11, 1/11), ×24, 18 cm⁻¹, 1.1 km/s, 37 ps, 2.1%; branch 1 at q = (1/11, 1/11, 1/11), ×8, 7 cm⁻¹, 1.2 km/s, 56 ps, 1.9%; branch 2 at q = (1/11, 1/11, 1/11), ×8, 7 cm⁻¹, 1.2 km/s, 56 ps, 1.9%. The modes nearest Γ also stand for the longer waves that the mesh misses, so their shares, and those of the lowest frequencies, depend on the mesh.", "It would be 41% higher without four-phonon scattering, the same with one isotope of each element, and the same by relaxation times. The rise without four-phonon scattering is more than those collisions' share suggests, partly since it rests on modes with little other scattering, which are sampled coarsely. Tunnelling between modes gives 12% of it, or 0.14 W/(m K), which is left out of the shares of the heat above. Our own correction for the longest sound waves, which phono3py's mesh samples poorly, gives 8% of the conductivity. In grains of 100 nm, whose walls scatter every phonon, it is 1.02 W/(m K), or 84% as much. That includes 0.14 W/(m K) of tunnelling, which was calculated again with the walls' scattering added to the modes' widths. Of the heat in those grains, tunnelling aside, half is carried below 38 cm⁻¹ and nine tenths below 70, and the lowest three branches carry 76%. Tunnelling isn't calculated again for the mean values without four-phonon scattering and with one isotope of each element, but is held at 0.14 W/(m K).", "By the fitted force constants, the lowest optical mode at Γ is 66 cm⁻¹, with 100% of its kinetic energy on Cs; and the lowest mode of the waves that double the cell, at L, is 31 cm⁻¹, moving the atoms mostly across the wavevector, with 57% of its kinetic energy on Cs, 27% on F and 15% on Co. Under 40 cm⁻¹ the fit can be off by tens of cm⁻¹, and can hide a weak instability. A mode can be low because its atoms are heavy, so these shares needn't show which atom is held most loosely.", "At 300 K its phonons are strongly damped. Heat then also shifts their frequencies, which is left out, and can change the value by a third or more.", "A separate calculation of its harmonic spectrum, by frozen waves, found no imaginary mode at its own wavevectors.", "The remaining notes are on the crystal's structure and ground state.", "The magnetic order is undecided, since the lowest states are too close to rank with confidence.", "The gap depends on the order: in r²SCAN+U and on the same k-points, another state, with opposed spins and no net moment, has a gap that is 0.06 eV wider."]}, "run_times": {"this_property": ["Drawing of randomly displaced supercells: 1 s on 4 vCPUs (Intel Xeon).", "r²SCAN+U single point, 40 runs (spin-polarised): from 19 s (45 atoms, 4 k-points) to 1.9 min (45 atoms, 2×2×2 k-mesh) on 16 vCPUs (AMD EPYC), summing to 33 min.", "r²SCAN+U single point, 16 runs (spin-polarised): from 39 s (27 atoms, 2×2×2 k-mesh) to 2.9 min (36 atoms, 4 k-points) on 4 vCPUs (AMD EPYC), summing to 25 min.", "r²SCAN+U single point, 4 runs (spin-polarised): from 8.4 min to 9.6 min (both of those: 45 atoms, 4 k-points) on 16 vCPUs (AMD EPYC), summing to 36 min.", "PBEsol+U single point (9 atoms, 4×4×4 k-mesh, spin-polarised): 10 s on 4 vCPUs (AMD EPYC).", "PBEsol+U search for the lowest filling of the orbitals, 3 runs (9 atoms, 16 k-points, spin-polarised, light settings): 5 to 48 s each on 4 vCPUs (AMD EPYC), summing to 75 s.", "PBEsol+U single point, 9 runs (9 atoms, spin-polarised): from 5 s (3×3×3 k-mesh, light settings) to 14 s (60 k-points) on 4 vCPUs (AMD EPYC), summing to 1.7 min.", "PBEsol+U relaxation, 2 runs (9 atoms, spin-polarised): 23 s (60 k-points, 6 steps) and 33 s (4×4×4 k-mesh, 7 steps) on 4 vCPUs (AMD EPYC).", "PBEsol+U relaxation (9 atoms, 6×6×6 k-mesh, spin-polarised, 2 steps): 14 s on 16 vCPUs (AMD EPYC).", "PBEsol+U single point with band energies (9 atoms, 6×6×6 k-mesh, bands at 116 k-points, spin-polarised): 17 s on 16 vCPUs (AMD EPYC).", "PBEsol+U single point with band energies (9 atoms, 6×6×6 k-mesh, bands at 31 k-points, spin-polarised): 23 s on 4 vCPUs (AMD EPYC).", "PBEsol+U DFPT permittivity and Born charges with their ground state (9 atoms, 96 k-points, 256-point k-mesh for the field's response in a reduced basis, 1,024-point k-mesh for the sum of the electric susceptibility, spin-polarised): 2.4 min on 16 vCPUs (AMD EPYC).", "phono3py and FourPhonon, phonon Boltzmann transport with three-phonon scattering and randomly sampled four-phonon processes, after a fit of force constants to given forces (9 atoms, 1,331 three-phonon q-points): 67 s on 16 vCPUs (AMD EPYC).", "Together these used 21 vCPU-hours."]}}